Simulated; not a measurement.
{"formula": "MgRh2Zn", "space_group": "Fm-3m", "property": "orbital make-up of the electronic states", "method": {"name": "r²SCAN, with Löwdin's projections of the states", "program": "our DFT code", "known_error": "In our tests on 61 crystals, our DFT code and VASP agreed within 0.05 eV on a centre and 1 point on a share nine times in ten, but another choice of orbitals often changes a share by 10 to 60% of itself, and typically moves a centre by 0.1 eV, or by 0.3 for an early metal's d and 0.7 for a metal's p."}, "notes": ["Our DFT code projects the states on free atoms' orbitals, made orthogonal by Löwdin's method, and our own script averages over energy, so counts and shares are approximate.", "A shell's centre is the mean energy of the middle 80% of its filled states, over all its element's atoms, and its marks are the means around their 10% and 90% points. Its count includes its share of the bonds, so a formally empty shell has one too.", "In our tests against measurement (in arXiv:1505.05245 and arXiv:2007.11150), r²SCAN put the d states of Zn and Cd 1.6 to 3.2 eV too high.", "Energies are from the Fermi level, and states are counted down to −12 eV, or −17 for Zn 3d. A shell may have gaps between its marks, so its centre is a mean and needn't be a level. Weight in a distant band can pull a mark far out, and the centre too.", "Densities of states are of both spins, and are converged to about 5%, except beside narrow peaks and in dips. Those at the Fermi level are averaged over about 0.1 eV, so beside a steep edge they take in its tail.", "The rest of the states lies in shells that aren't named, such as most elements' outer s, or in no orbital, as between the atoms. Most metals' empty p shells aren't projected on, so their neighbours' counts and shares take in part of that weight."], "values": {"filled_shells": {"Rh 4d": {"electrons_per_atom": 8.8, "centre_eV": -1.8, "lower_mark_eV": -3.8, "upper_mark_eV": -0.5}, "Zn 3d": {"electrons_per_atom": 10.0, "centre_eV": -6.56, "lower_mark_eV": -6.7, "upper_mark_eV": -6.0}}, "states_at_the_fermi_level_per_eV_per_atom": 0.48, "mean_states_per_eV_per_atom_in_ranges_from_the_fermi_level": {"−1.5 to 0 eV": 1.46, "−0.3 to 0 eV": 0.85, "0 to 0.3 eV": 0.44, "0 to 1.5 eV": 0.26}, "shares_at_the_fermi_level_percent": {"Rh 4d": 69, "Zn 3d": 1, "the rest": 29}, "states_at_the_fermi_level_per_eV_per_atom_of_its_element": {"Rh 4d": 0.66, "Zn 3d": 0.023}}, "structure": {"cell": {"a": 6.063}, "sites": [["Mg", "4a", 0, 0, 0], ["Rh", "8c", 0.25, 0.25, 0.25], ["Zn", "4b", 0.5, 0.5, 0.5]], "relaxed_in": "r²SCAN", "starting_structure": "a calculated one from the Open Quantum Materials Database"}, "ground_state": {"method": "r²SCAN", "program": "our DFT code", "energy_above_hull_meV_per_atom": 7, "magnetic_order": "none"}, "notes_on_the_results": {"notes": ["Within 1.5 eV of the Fermi level the density of states, per eV and atom and averaged over about 0.1 eV, is highest (1.86) at −0.80 eV. It stays above half of that from −1.73 to −0.18 eV, which reaches beyond those 1.5 eV. Within 1.5 eV of the Fermi level it is lowest (0.13) at +1.25 eV.", "The remaining notes are on the crystal's structure and ground state.", "The crystal lies 7 meV per atom above another structure of this formula, one from OQMD in space group P4/mmm."]}, "run_times": {"this_property": ["Our DFT code, r²SCAN single point with density of states (4 atoms, 10×10×10 k-mesh, 19×19×19 k-mesh for the density of states): 10 s on 4 vCPUs (AMD EPYC)."]}}